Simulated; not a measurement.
{"formula": "BaLaSn", "space_group": "I4/mmm", "property": "electric field gradients and quadrupole couplings", "method": {"name": "r²SCAN", "program": "dft", "known_error": "In our tests on 74 crystals, 83 quadrupole couplings of various elements lay typically 10% from the measured ones, and within 25% four times in five, though small ones can be far off."}, "notes": ["The gradients are for atoms at rest. Vzz is the tensor's principal value of largest size. A coupling is the size of eQVzz/h, for the isotope's tabulated quadrupole moment Q (Stone, IAEA, INDC(NDS)-0833, 2021).", "Spin–orbit coupling is left out, which can move the gradients at and beside Sn. In our tests it moved some heavy elements' by next to nothing, and Bi's in Bi₂Se₃ by over half."], "caution": "Some of these results are doubtful; see the notes after them.", "values": {"sites": {"Ba": {"Vzz_1e21_V_per_m2": 0.53, "asymmetry": 0.0, "isotope": "137Ba", "quadrupole_coupling_size_MHz": 3.04, "highest_NQR_line_MHz": 1.52}, "La": {"Vzz_1e21_V_per_m2": 19.8, "asymmetry": 0.32, "Vzz_axis": "at right angles to c", "isotope": "139La", "quadrupole_coupling_size_MHz": 98.5, "highest_NQR_line_MHz": 20.9}, "Sn": {"Vzz_1e21_V_per_m2": -4.67, "asymmetry": 0.0}}}, "structure": {"cell": {"a": 5.097, "c": 18.667}, "sites": [["Ba", "4e", 0, 0, 0.1799], ["La", "4c", 0, 0.5, 0], ["Sn", "4e", 0, 0, 0.3781]], "relaxed_in": "r²SCAN", "starting_structure": "a calculated one from the Alexandria database"}, "ground_state": {"method": "r²SCAN", "program": "dft", "energy_above_hull_meV_per_atom": 30, "magnetic_order": "none"}, "notes_on_the_results": {"notes": ["At Ba and Sn, a coarser mesh of k-points may change the gradient by up to a quarter, or by 0.04 × 10²¹ V/m² where it is small."]}, "run_times": {"this_property": ["r²SCAN single point with electric field gradients (6 atoms, 1,728 k-points): 13 s on 16 vCPUs (AMD EPYC).", "r²SCAN single point with electric field gradients (6 atoms, 800 k-points): 23 s on 4 vCPUs (AMD EPYC).", "Together these used 5.0 vCPU-minutes."]}}